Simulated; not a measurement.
{"formula": "Sr6TiO8", "space_group": "Fm-3m", "property": "point defect", "of": {"defect": "O vacancy", "site": ["O", "24e", 0.203, 0, 0]}, "method": {"name": "DD-RSH-CAM supercell at one k-point, with the atoms held where r²SCAN left them after a search in PBEsol, and corrected for its size", "program": "Our DFT code for the hybrid's energies, with VASP 6.6.1 for the search and the defect's orbitals, our DFT code for the band gap and the permittivities, and pydefect 0.10.1 for the correction", "known_error": "Seven anion vacancies' levels were 0.2 eV from measured ones on average. Those checks against measurement, and any on this hybrid's levels in the notes, took its energies from VASP, and weren't repeated with our DFT code's, which are used here."}, "notes": ["The remaining notes are on the crystal's structure and ground state.", "In a wide-gap oxide of Ti, V, Nb, Ta, Mo or W, the gap in r²SCAN is typically 0 to 15% below the measured edge of absorption, by our tests."], "caution": "Some of these results are doubtful; see the notes after them.", "values": {"host_band_gap_eV": 6.24, "stable_charges": [2, 1, 0], "further_charges_may_be_stable": true, "transition_levels": [{"charges": "+2/+1", "above_valence_band_eV": 3.92, "below_conduction_band_eV": 2.32}, {"charges": "+1/0", "above_valence_band_eV": 5.12, "below_conduction_band_eV": 1.12}]}, "structure": {"cell": {"a": 10.024}, "sites": [["Sr", "24d", 0, 0.25, 0.25], ["Ti", "4a", 0, 0, 0], ["O", "8c", 0.25, 0.25, 0.25], ["O", "24e", 0.203, 0, 0]], "relaxed_in": "r²SCAN", "starting_structure": "a guess, made by putting other elements into a structure that a learned potential had relaxed, and scaling its cell"}, "ground_state": {"method": "r²SCAN", "program": "our DFT code", "energy_above_hull_meV_per_atom": 74, "magnetic_order": "none"}, "notes_on_the_results": {"notes": ["Charges from +2 to 0 were calculated, in a supercell of 60 atoms whose images lie 10.0 Å apart. There, at one mean-value k-point, away from Γ, VASP relaxed five defect structures with PBEsol, and then, with r²SCAN, the best at each charge that the defect held. A relaxation stops, often at its first step in the second functional, once it is predicted to gain under 4 meV more in the first or 8 meV in the second, and that gain is counted. One that runs out of steps may have up to 50 meV left. The size correction (after Kumagai and Oba) uses a static permittivity of 21. Of two sites it is on the one that is lowest at a charge of +2, by 2.09 eV in PBEsol. Its other charges were started only there, and on another site its levels may differ.", "VASP then ran DD-RSH-CAM on three of the defect's structures and on the perfect cell, with the atoms held. Those are the states that were stable in r²SCAN or might become so, and the hybrid hasn't tested any other charge. The valence-band top is the perfect cell's highest level, moved by r²SCAN's step from its k-point to the true top, and the gap of 6.2 eV is DD-RSH-CAM's by our DFT code. DD-RSH-CAM's share of exact exchange falls from 100% at short range to 28% at long range, which is the inverse of the crystal's electronic permittivity, and is half way between at 0.4 Å. Where a band edge is made of d levels whose shell isn't full, DD-RSH-CAM's gap can be far too wide: by 1 to 3 eV in the monoxides from MnO to NiO (Liu et al., 2020, J. Phys.: Condens. Matter 32, 015502). In our tests it is 0.7 eV too wide in TiO₂, whose shell is empty, and in LiCoO₂, whose cobalt has no moment, it is 6.5 eV where HSE06 gives 4.2. Our DFT code then ran each of VASP's DD-RSH-CAM supercells again, with its own PAW files, starting from VASP's spins, and sought no other spin. The hybrid's energies and forces, the potentials for its size corrections and the perfect cell's levels are all our DFT code's. VASP's runs give only the shapes and heights of the defect's orbitals, which decide whether a state counts, and the atoms' shares of the spin.", "As the Fermi level rises through the gap, the defect's charge goes from +2 to +1, then 0. (+2/+1) lies 3.92 eV above the valence-band top and 2.32 eV below the conduction-band bottom. (+1/0) lies 5.12 eV above the valence-band top and 1.12 eV below the conduction-band bottom. No negative state was found to be stable in the gap.", "Counting from the valence-band top, the study from r²SCAN's energies, in HSE06's gap of 4.7 eV, has (+2/+1) at 2.83 eV; (+1/0) at 4.01 eV. That puts (+2/+1) 1.92 eV and (+1/0) 0.73 eV below HSE06's conduction-band bottom.", "At a charge of +2, its nearest Ti (at first 2.04 Å away) moves about 0.35 Å outwards. At a charge of +1, with one unpaired electron and 63% of the atoms' spin on one Ti and four Sr, its nearest Ti (at first 2.04 Å away) moves about 0.25 Å outwards. At a charge of 0, its nearest Ti (at first 2.04 Å away) moves about 0.2 Å outwards.", "No run was made at a negative charge, since the search stops where PBEsol shows no level of the defect's own for more electrons, so such a state isn't ruled out."]}, "run_times": {"this_property": ["Our DFT code, r²SCAN DFPT permittivity and Born charges with their ground state (15 atoms, 4×4×4 k-mesh, further k-points of its own for the field's response): 9 s on 16 vCPUs (AMD EPYC).", "Our DFT code, RPA@r²SCAN dielectric matrix at one q-point with its ground state (15 atoms, 4 k-points, 1,051 empty bands, 150 eV screening cutoff): 16 s on 16 vCPUs (AMD EPYC).", "Our DFT code, DD-RSH-CAM single point (15 atoms, 3×3×3 k-mesh): 15 s on 16 vCPUs (AMD EPYC).", "Our DFT code, DD-RSH-CAM's screened stand-in single point with band energies (15 atoms, 3×3×3 k-mesh, bands at 1 k-point): 21 s on 16 vCPUs (AMD EPYC).", "Our DFT code, r²SCAN single point (15 atoms, 4×4×4 k-mesh): 6 s on 4 vCPUs (AMD EPYC).", "Our DFT code, HSE06 single point with band energies (15 atoms, 3×3×3 k-mesh, bands at 1 k-point): 20 s on 16 vCPUs (AMD EPYC).", "Our DFT code, r²SCAN single point with band energies (15 atoms, 4×4×4 k-mesh, bands at 4 k-points): 7 s on 4 vCPUs (AMD EPYC).", "Our DFT code, r²SCAN DFPT Γ-point phonons, permittivity and Born charges with their ground state (15 atoms, 4×4×4 k-mesh, further k-points of its own for the field's response): 46 s on 16 vCPUs (AMD EPYC).", "pydefect, finite-size charge corrections, 10 runs: 2 to 4 s each on 4 vCPUs, summing to 24 s.", "Our DFT code, DD-RSH-CAM single point of a supercell, 4 runs (1 k-point): from 3.8 min (59 atoms) to 17 min (59 atoms, spin-polarised) on 4 vCPUs (Intel Xeon), summing to 34 min.", "Its runs, timed or not, include those on the perfect crystal, and the semilocal search for the defect's structures."]}}